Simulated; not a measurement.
{"material": "amorphous SiO₂/largely crystalline HfO₂ with an oxide layer of 75% Na and 25% Sn", "family": "dipole layers between amorphous silica and largely crystalline hafnia", "design": {"dopant": "Sn", "codopant": "Na", "share": 75}, "added_cations_1e14_per_cm2": {"Na": 5.44, "Sn": 1.81}, "method": "Learned potentials made this structure. NEP89 quenched the two films, and PET-MAD relaxed them, and then, with every mass set to 25 u, melted the middle of the stack at 5000 K, held it at 3200 K for 4.5 ps, cooled it to 1400 K in 9 ps and then to 100 K, and relaxed it. r²SCAN at 500 eV (PAW, Γ point, dipole correction) then relaxed it for up to 12 steps, towards 0.12 eV/Å. Atoms tagged 0 stayed where the potentials put them, and those tagged 2 moved as one body. The undoped stacks' and crystalline oxides' values were calculated beforehand in the DFT code, with the same PAW files. A threshold shift is the vacuum step of a blank, which is the same stack with a layer of HfO₂, less this stack's.", "check_against_measurements": "This method missed its check: for six elements, differences between mean shifts were 0.32 V off, where 0.25 was allowed and predicting no change gives 0.44. That supports a large change's direction, and not its size. The other quantities are unchecked. No measured shift was compared for Na. No measured shift was compared for Sn.", "limits": "There is no silicon channel, gate metal or fixed charge, and the layer was put at the interface by hand. The potentials have no explicit long-range electrostatics. PET-MAD's energies favour large dipoles more than r²SCAN's do, so it probably exaggerates differences between layers. The slab's free faces can set its gap. The melt's height is fixed by an assumed volume for each oxide, which the added thickness mostly repeats.", "note": "This is one small glass. Its step scatters from glass to glass by 0.6 to 1.2 V, depending on the layer, so only the mean of many is a prediction. A state's shares are as the DFT code divides it among the atoms, and another division would give other shares.", "zero_of_the_shifts": "The blank only adds HfO₂ to HfO₂, which should shift nothing, yet its vacuum step lies 0.26 ± 0.05 V from that of the stack with no layer, for an unknown cause. So the zero of these shifts is unsure by about that much, and those from the blank were mostly more negative than the measured ones.", "threshold_shift_of_all_cells_V": {"mean": -1.238, "standard_error": 0.077, "cells": 121, "mean_from_the_stack_with_no_layer": -0.966}, "r2SCAN": {"vacuum_step_hafnia_less_silica_eV": 0.149, "slab_gap_eV": 3.845, "highest_filled_state_shares": {"O": 0.92, "Si": 0.06, "Hf": 0.0, "Na": 0.02, "Sn": 0.0}, "lowest_empty_state_shares": {"O": 0.66, "Si": 0.15, "Hf": 0.06, "Na": 0.1, "Sn": 0.04}, "threshold_shift_V": -2.093, "largest_force_left_eV_per_angstrom": 0.102, "dopants": {"Na": {"effective_coordination_number": 4.18, "oxygen_bond_angstrom": 2.365, "share_of_its_oxygens_on_Si": 0.67, "share_of_its_oxygens_on_Hf": 0.46}, "Sn": {"effective_coordination_number": 5.37, "oxygen_bond_angstrom": 2.048, "share_of_its_oxygens_on_Si": 0.17, "share_of_its_oxygens_on_Hf": 0.83}}, "Si_O_Si_bridges": 42, "oxygens_on_one_Si": 12, "O_O_bonds": 0}, "structure_from_the_learned_potentials": {"cell_angstrom": [10.5, 10.5, 29.0], "elements": "O O O O O Si Si O Si Si Si Si O O O O O O Si O O O Si O Si Si O Si Si O O O O O O Si O O O O Si O O O O Si Si Si O O O Si Si Si O O O O O O O Si O O O Si O O Si Si O O Hf Hf O Hf Hf O Hf O O O O O Hf O O O O Hf O O Hf Hf Hf Hf Hf O Hf O O Hf Hf O O O O O O O O Hf O O Hf O Hf O O O O O Hf O O Hf O O O O O Hf O O O O Hf O Hf O O O Hf O O Na Na Na O O Na Sn Sn Na O Na O O O", "tags": "111000101010110100111100010011000101110011101011010100111101110001110000212121122211121111122121111122212111222222222221211111122122211121121222111111111111111", "positions_angstrom": [[4.89, 3.191, 15.79], [10.234, 8.176, 9.067], [7.986, 9.76, 13.273], [3.056, 2.138, 5.565], [9.836, 2.84, 7.857], [6.588, 8.017, 8.814], [7.828, 8.258, 13.99], [6.633, 6.939, 7.61], [0.441, 6.9, 9.842], [5.746, 5.693, 7.122], [5.029, 4.552, 13.01], [9.728, 3.36, 6.303], [8.956, 9.771, 10.766], [1.031, 2.596, 12.554], [7.892, 8.933, 8.66], [4.035, 8.528, 11.003], [4.562, 0.267, 6.732], [6.863, 2.815, 7.798], [6.74, 6.485, 11.497], [9.809, 3.676, 10.85], [7.534, 3.14, 12.139], [6.478, 7.493, 10.287], [1.737, 2.535, 6.398], [1.404, 1.349, 7.474], [3.181, 6.99, 6.978], [9.278, 5.036, 11.516], [0.522, 5.616, 8.807], [4.098, 9.515, 7.599], [8.287, 0.13, 11.966], [4.196, 8.503, 14.744], [2.936, 9.624, 8.75], [5.341, 8.984, 8.488], [10.031, 4.957, 6.428], [6.844, 0.806, 11.44], [1.696, 6.51, 6.576], [10.491, 2.303, 11.417], [1.726, 7.627, 10.443], [7.284, 7.294, 12.775], [3.284, 7.019, 8.612], [5.412, 4.876, 8.483], [3.1, 8.256, 9.792], [0.492, 1.596, 10.004], [5.418, 5.6, 11.788], [1.871, 3.975, 7.167], [3.57, 4.859, 13.429], [6.883, 3.196, 6.203], [7.808, 3.877, 13.578], [3.334, 2.768, 16.01], [3.531, 8.483, 6.476], [2.322, 4.01, 15.839], [0.426, 2.668, 5.443], [5.266, 7.913, 15.842], [5.512, 3.273, 8.598], [0.095, 1.511, 8.43], [9.11, 4.792, 13.156], [7.852, 5.463, 10.906], [10.251, 6.286, 11.184], [8.055, 2.822, 14.769], [6.562, 4.777, 6.073], [5.732, 2.614, 10.037], [9.388, 1.297, 12.18], [9.281, 9.455, 9.221], [9.449, 0.382, 8.332], [4.343, 6.039, 6.398], [8.344, 2.953, 5.595], [6.288, 2.348, 11.546], [5.076, 2.905, 12.468], [6.723, 8.236, 15.169], [0.892, 5.282, 7.268], [4.426, 1.811, 6.356], [4.299, 2.592, 7.779], [5.72, 2.302, 5.508], [7.402, 1.783, 23.127], [0.539, 3.158, 19.419], [2.149, 0.64, 23.547], [9.2, 10.424, 17.875], [3.901, 1.79, 23.127], [5.49, 1.784, 19.198], [6.652, 2.431, 16.192], [2.146, 5.893, 23.555], [0.398, 3.043, 21.548], [9.149, 8.333, 23.496], [10.299, 8.596, 17.688], [6.901, 3.92, 17.599], [2.078, 5.556, 17.204], [5.653, 0.64, 23.55], [6.418, 4.653, 13.927], [4.966, 8.676, 17.263], [3.006, 1.543, 14.94], [7.198, 2.938, 19.409], [7.707, 1.478, 17.917], [0.396, 5.569, 21.74], [3.896, 7.043, 23.125], [2.988, 10.034, 15.166], [9.149, 9.701, 22.018], [5.831, 0.007, 18.103], [7.439, 7.885, 19.386], [1.233, 6.832, 15.936], [0.334, 7.91, 19.481], [9.22, 6.842, 19.696], [9.146, 5.891, 23.557], [0.398, 1.786, 23.128], [5.65, 9.704, 22.022], [5.686, 4.233, 19.898], [5.648, 5.896, 23.554], [1.921, 9.418, 19.877], [7.33, 6.588, 17.871], [2.216, 1.864, 19.871], [7.401, 0.318, 21.729], [5.648, 3.082, 23.502], [9.149, 3.078, 23.51], [2.148, 9.707, 22.018], [2.145, 8.334, 23.49], [0.398, 8.295, 21.538], [7.399, 7.04, 23.127], [0.398, 0.322, 21.732], [9.148, 4.45, 22.035], [7.408, 3.041, 21.549], [5.645, 8.336, 23.496], [9.255, 7.78, 14.538], [3.899, 8.295, 21.538], [9.289, 9.502, 19.855], [3.898, 8.319, 19.335], [2.24, 7.098, 18.737], [5.748, 0.691, 16.219], [3.813, 3.109, 19.399], [7.494, 9.332, 17.952], [7.403, 8.29, 21.54], [3.898, 5.568, 21.741], [1.976, 9.828, 16.778], [3.902, 0.321, 21.734], [5.648, 4.456, 22.032], [2.15, 3.081, 23.502], [5.35, 6.93, 19.429], [9.09, 3.732, 19.777], [4.939, 6.359, 16.175], [0.397, 7.042, 23.124], [0.579, 4.528, 17.928], [2.05, 0.448, 18.49], [9.147, 0.635, 23.548], [3.892, 10.265, 18.669], [7.4, 5.567, 21.741], [2.146, 4.454, 22.031], [3.9, 3.043, 21.545], [2.164, 4.316, 19.976], [3.064, 2.148, 12.762], [1.396, 4.64, 13.863], [9.049, 5.339, 17.881], [5.803, 9.362, 19.929], [1.401, 9.489, 14.217], [3.535, 7.285, 12.78], [5.646, 5.581, 17.915], [0.222, 8.575, 15.661], [10.461, 1.178, 14.304], [0.122, 1.356, 18.42], [6.736, 0.54, 8.921], [9.682, 10.342, 15.96], [3.865, 4.67, 18.022], [3.11, 2.125, 17.526]]}, "structure_after_r2SCAN": {"cell_angstrom": [10.5, 10.5, 29.0], "elements": "O O O O O Si Si O Si Si Si Si O O O O O O Si O O O Si O Si Si O Si Si O O O O O O Si O O O O Si O O O O Si Si Si O O O Si Si Si O O O O O O O Si O O O Si O O Si Si O O Hf Hf O Hf Hf O Hf O O O O O Hf O O O O Hf O O Hf Hf Hf Hf Hf O Hf O O Hf Hf O O O O O O O O Hf O O Hf O Hf O O O O O Hf O O Hf O O O O O Hf O O O O Hf O Hf O O O Hf O O Na Na Na O O Na Sn Sn Na O Na O O O", "tags": "111000101010110100111100010011000101110011101011010100111101110001110000212121122211121111122121111122212111222222222221211111122122211121121222111111111111111", "positions_angstrom": [[4.879, 3.149, 15.646], [10.238, 8.168, 9.034], [8.006, 9.751, 13.238], [3.056, 2.138, 5.565], [9.836, 2.84, 7.857], [6.588, 8.017, 8.814], [7.885, 8.242, 13.938], [6.633, 6.939, 7.61], [0.438, 6.905, 9.835], [5.746, 5.693, 7.122], [5.051, 4.551, 12.994], [9.728, 3.36, 6.303], [8.973, 9.751, 10.754], [0.948, 2.729, 12.541], [7.892, 8.933, 8.66], [4.066, 8.484, 10.967], [4.562, 0.267, 6.732], [6.863, 2.815, 7.798], [6.751, 6.484, 11.472], [9.761, 3.679, 10.761], [7.54, 3.151, 12.075], [6.468, 7.502, 10.279], [1.737, 2.535, 6.398], [1.404, 1.349, 7.474], [3.181, 6.99, 6.978], [9.26, 5.033, 11.464], [0.522, 5.616, 8.807], [4.098, 9.515, 7.599], [8.31, 0.127, 11.946], [4.265, 8.465, 14.606], [2.936, 9.624, 8.75], [5.341, 8.984, 8.488], [10.031, 4.957, 6.428], [6.865, 0.797, 11.413], [1.696, 6.51, 6.576], [10.465, 2.344, 11.387], [1.72, 7.638, 10.43], [7.339, 7.28, 12.726], [3.284, 7.019, 8.612], [5.412, 4.876, 8.483], [3.099, 8.251, 9.785], [0.505, 1.618, 9.994], [5.433, 5.605, 11.778], [1.871, 3.975, 7.167], [3.567, 4.837, 13.359], [6.883, 3.196, 6.203], [7.82, 3.86, 13.527], [3.326, 2.727, 15.896], [3.531, 8.483, 6.476], [2.309, 3.962, 15.726], [0.426, 2.668, 5.443], [5.305, 7.872, 15.722], [5.512, 3.273, 8.598], [0.095, 1.511, 8.43], [9.101, 4.794, 13.1], [7.847, 5.472, 10.833], [10.247, 6.282, 11.165], [8.068, 2.78, 14.687], [6.562, 4.777, 6.073], [5.727, 2.589, 10.021], [9.398, 1.302, 12.135], [9.287, 9.446, 9.21], [9.449, 0.382, 8.332], [4.343, 6.039, 6.398], [8.344, 2.953, 5.595], [6.292, 2.332, 11.53], [5.102, 2.904, 12.46], [6.781, 8.218, 15.107], [0.892, 5.282, 7.268], [4.426, 1.811, 6.356], [4.299, 2.592, 7.779], [5.72, 2.302, 5.508], [7.391, 1.711, 22.983], [0.522, 3.087, 19.278], [2.138, 0.568, 23.402], [9.197, 10.372, 17.722], [3.891, 1.718, 22.982], [5.485, 1.732, 19.046], [6.63, 2.374, 16.077], [2.136, 5.821, 23.41], [0.388, 2.971, 21.404], [9.138, 8.261, 23.352], [10.332, 8.559, 17.54], [6.884, 3.87, 17.462], [2.064, 5.489, 17.117], [5.643, 0.567, 23.406], [6.445, 4.649, 13.895], [4.958, 8.625, 17.137], [2.974, 1.52, 14.82], [7.192, 2.882, 19.274], [7.701, 1.431, 17.769], [0.386, 5.496, 21.595], [3.886, 6.971, 22.98], [3.052, 10.004, 15.019], [9.139, 9.629, 21.873], [5.813, -0.056, 17.968], [7.43, 7.836, 19.243], [1.278, 6.756, 15.778], [0.319, 7.853, 19.344], [9.214, 6.786, 19.545], [9.136, 5.819, 23.413], [0.388, 1.714, 22.983], [5.64, 9.632, 21.877], [5.681, 4.172, 19.751], [5.638, 5.823, 23.409], [1.908, 9.351, 19.735], [7.32, 6.547, 17.732], [2.219, 1.799, 19.728], [7.391, 0.246, 21.585], [5.638, 3.009, 23.357], [9.139, 3.006, 23.365], [2.138, 9.635, 21.874], [2.135, 8.262, 23.346], [0.388, 8.222, 21.393], [7.389, 6.968, 22.982], [0.388, 0.249, 21.587], [9.138, 4.378, 21.89], [7.398, 2.969, 21.404], [5.635, 8.264, 23.352], [9.321, 7.754, 14.437], [3.889, 8.223, 21.394], [9.293, 9.441, 19.691], [3.887, 8.257, 19.209], [2.222, 7.037, 18.595], [5.705, 0.644, 16.085], [3.811, 3.054, 19.259], [7.492, 9.287, 17.814], [7.393, 8.218, 21.396], [3.887, 5.495, 21.597], [2.041, 9.784, 16.623], [3.892, 0.249, 21.59], [5.638, 4.383, 21.887], [2.14, 3.009, 23.357], [5.334, 6.868, 19.276], [9.08, 3.667, 19.631], [4.994, 6.309, 16.012], [0.387, 6.97, 22.979], [0.549, 4.458, 17.779], [2.049, 0.382, 18.364], [9.137, 0.562, 23.403], [3.888, 10.21, 18.571], [7.39, 5.495, 21.596], [2.136, 4.382, 21.886], [3.89, 2.971, 21.4], [2.151, 4.257, 19.812], [2.996, 2.567, 12.83], [1.324, 4.876, 13.902], [9.024, 5.27, 17.742], [5.802, 9.285, 19.78], [1.481, 9.404, 14.075], [3.535, 7.26, 12.756], [5.645, 5.529, 17.771], [0.31, 8.541, 15.538], [10.581, 1.251, 14.288], [0.115, 1.289, 18.293], [6.776, 0.551, 8.938], [9.745, 10.303, 15.822], [3.864, 4.626, 17.878], [3.114, 2.074, 17.403]]}, "run_times": ["melt and quench of 2 cells with the learned potential PET-MAD, 64 runs (159 atoms): 3,221 to 5,228 s each on 4 vCPUs (AMD EPYC, Intel Xeon).", "r²SCAN relaxation, 124 runs (159 atoms): 97 to 925 s each on 16 vCPUs (AMD EPYC, Intel Xeon).", "HSE06 single point, 4 runs (159 atoms): 355 to 766 s each on 16 vCPUs (AMD EPYC, Intel Xeon)."]}